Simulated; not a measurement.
{"formula": "TaS4I", "space_group": "C2/c", "property": "orbital make-up of the electronic states", "method": {"name": "r²SCAN+rVV10, with Löwdin's projections of the states", "program": "our DFT code", "known_error": "In our tests on 61 crystals, our DFT code and VASP agreed within 0.05 eV on a centre and 1 point on a share nine times in ten, but another choice of orbitals often changes a share by 10 to 60% of itself, and typically moves a centre by 0.1 eV, or by 0.3 for an early metal's d and 0.7 for a metal's p."}, "notes": ["Our DFT code projects the states on free atoms' orbitals, made orthogonal by Löwdin's method, and our own script averages over energy, so counts and shares are approximate.", "A shell's centre is the mean energy of the middle 80% of its filled states, over all its element's atoms, and its marks are the means around their 10% and 90% points. Its count includes its share of the bonds, so a formally empty shell has one too.", "Energies are from the Fermi level, and states are counted down to −17 eV. A shell may have gaps between its marks, so its centre is a mean and needn't be a level. Weight in a distant band can pull a mark far out, and the centre too.", "Densities of states are of both spins, and are converged to about 5%, except beside narrow peaks and in dips. Those at the Fermi level are averaged over about 0.1 eV, so beside a steep edge they take in its tail.", "The rest of the states lies in shells that aren't named, such as most elements' outer s, or in no orbital, as between the atoms. Most metals' empty p shells aren't projected on, so their neighbours' counts and shares take in part of that weight.", "These states are calculated without spin–orbit coupling, which would split I 5p and Ta 5d."], "caution": "Some of these results are doubtful; see the notes after them.", "values": {"filled_shells": {"Ta 5d": {"electrons_per_atom": 3.8, "centre_eV": null, "lower_mark_eV": null, "upper_mark_eV": -1.1}, "S 3p": {"electrons_per_atom": 4.2, "centre_eV": -4.32, "lower_mark_eV": null, "upper_mark_eV": -1.9}, "I 5p": {"electrons_per_atom": 5.1, "centre_eV": -2.34, "lower_mark_eV": -4.9, "upper_mark_eV": -1.1}}, "states_at_the_fermi_level_per_eV_per_atom": 0.079, "mean_states_per_eV_per_atom_in_ranges_from_the_fermi_level": {"−1.5 to 0 eV": 0.27, "−0.3 to 0 eV": 0.089, "0 to 0.3 eV": 0.055, "0 to 1.5 eV": 0.14}, "shares_at_the_fermi_level_percent": {"Ta 5d": 57, "S 3p": 30, "I 5p": 10, "the rest": 3}, "states_at_the_fermi_level_per_eV_per_atom_of_its_element": {"Ta 5d": 0.27, "S 3p": 0.035, "I 5p": 0.048}}, "structure": {"cell": {"a": 9.528, "b": 11.012, "c": 6.217, "beta": 109.22}, "sites": [["Ta", "4e", 0, 0.0004, 0.25], ["S", "8f", 0.0434, 0.1738, 0.5229], ["S", "8f", 0.1766, 0.1093, 0.0893], ["I", "4e", 0, 0.4853, 0.25]], "relaxed_in": "r²SCAN+rVV10", "starting_structure": "a calculated one from the Alexandria database"}, "ground_state": {"method": "r²SCAN+rVV10", "program": "our DFT code", "energy_above_hull_meV_per_atom": 32, "magnetic_order": "none"}, "notes_on_the_results": {"notes": ["Part of Ta 5d lies far down, among the s bands, which pull its lower mark down to −11.7 eV, and can pull its centre too, which comes out at −4.26 eV, so neither is given as a value.", "Part of S 3p lies far down, among the s bands, which pull its lower mark down to −7.4 eV, so that isn't given as a value.", "Averaged over about 0.1 eV, the curve that gives the ranges' means has 0.017 at its own Fermi level, so the figures at the Fermi level depend much on how the states are smeared and sampled.", "Within 1.5 eV of the Fermi level the density of states, per eV and atom and averaged over about 0.1 eV, is highest (0.76) at the lower end of that range. Within 1.5 eV of the Fermi level it is lowest (0.016) at +0.05 eV.", "The remaining notes are on the crystal's structure and ground state.", "The crystal's relaxation began in space group P-1 with 12 atoms in the primitive cell, and ended within 0.03 Å of the higher symmetry of space group C2/c.", "The ground state's bands, in r²SCAN+rVV10, touch or overlap only slightly, and that functional can close a real gap."]}, "run_times": {"this_property": ["Our DFT code, r²SCAN+rVV10 single point with density of states (12 atoms, 5×5×5 k-mesh, 1,100-point k-mesh for the density of states): 41 s on 16 vCPUs (AMD EPYC)."]}}